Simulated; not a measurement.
{"material": "amorphous Ti₀.₈Zr₀.₂O₁.₂₂N₀.₅₂ on 4H-SiC", "family": "amorphous insulators on GaN and silicon carbide", "design": {"channel": "4H-SiC", "host": "Ti", "guest": "Zr", "share": 0.2, "nitrogen": 0.3}, "what": "one periodic stack of amorphous Ti₀.₈Zr₀.₂O₁.₂₂N₀.₅₂ and 4H-SiC(0001), with two interfaces", "formula": "Ti29Zr7C120H24N22O51Si120", "method": "Quenched from the melt with the learned potential PET-MAD, and partly relaxed in r²SCAN with the channel's inner planes held. The barriers use this stack's line-up, HSE06 edges for the channel, and dielectric-dependent PBE0 edges for the vibrating glass. The channel is two mirrored halves, whose backs are capped with hydrogen and face each other across a gap.", "check_against_measurements": {"summary": "Barriers for holes were compared with 18 photoemission values from three groups, mostly of simple oxides on GaN. A change of insulator within one group's values was 0.63 eV off, against 1.03 eV for predicting no change, but among the metal oxides alone it was hardly better than predicting no change. Barriers for electrons failed the same check (1.6 eV off, no better than no change), and oxynitrides, the interface's own dipole and the other properties are unchecked.", "properties": {"barrier for holes": {"bar": "missed, with an error in a change of 0.63 eV, where 0.5 was allowed and predicting no change gives 1.03", "least_change_taken_as_resolved": "0.65 eV"}}, "failed": {"barrier for electrons": "an error in a change of 1.63 eV, against a bar of 0.50 and 1.60 for predicting no change"}}, "known_limit": "Against 12 measured cases on GaN and SiC, ten of this method's conduction edges were within about 0.8 eV, as often high as low. MgO's was about 3 eV too low, and that of an oxide of Al and Ti 1.5 eV too high. So a change in the barrier for electrons between insulators was no better than predicting none.", "caveats": ["By our own rule, a cell is partly crystallised if its cations' strongest Bragg peak is over half a perfect crystal's. Glassy ones have 0.15 to 0.4 of it, and some lie between.", "The hybrid's gaps of these glasses can miss those of real films by about 2 eV either way. Silica's is 9.9 eV against a measured 8.9 (Afanas'ev and Stesmans, 2000), and MgO's barriers on GaN are 2.3 eV for holes and 0.1 for electrons, against a measured 1.2 and 2.8 (Supardan and colleagues, 2019)."], "quench_ps": 13.8, "partly_crystallised": false, "strongest_bragg_peak_of_the_cations": 0.257, "barriers_ev": {"electrons": -0.808, "holes": 0.932}, "r2scan_gap_at_one_k_point_ev": 1.526, "largest_force_left_ev_angstrom": 0.184, "structure_from_learned_potential": {"lattice_angstrom": [[9.228, 5.328, 0.0], [-9.228, 5.328, 0.0], [0.0, 0.0, 42.967]], "sites_fractional": [["Si", 0.9876, 0.4972, 0.6419], ["Si", 0.1647, 0.8345, 0.6365], ["Si", 0.9994, 0.0052, 0.6393], ["Si", 0.1663, 0.3323, 0.6365], ["Si", 0.3319, 0.6677, 0.6368], ["Si", 0.3272, 0.1659, 0.6366], ["Si", 0.4961, 0.5006, 0.6375], ["Si", 0.6679, 0.8339, 0.6379], ["Si", 0.4946, 0.9986, 0.6386], ["Si", 0.6571, 0.3289, 0.6394], ["Si", 0.8318, 0.67, 0.6382], ["Si", 0.828, 0.1618, 0.6388], ["C", 0.1606, 0.663, 0.6245], ["C", 0.3311, 0.0005, 0.6227], ["C", 0.1634, 0.1662, 0.622], ["C", 0.3306, 0.5014, 0.6223], ["C", 0.4994, 0.8344, 0.6238], ["C", 0.4952, 0.3327, 0.6234], ["C", 0.6645, 0.6666, 0.6231], ["C", 0.8319, 0.9995, 0.6228], ["C", 0.6624, 0.1652, 0.6241], ["C", 0.8259, 0.4981, 0.6245], ["C", 0.9985, 0.8363, 0.6236], ["C", 0.996, 0.3338, 0.6256], ["Si", 0.1647, 0.665, 0.5798], ["Si", 0.3332, 0.0002, 0.579], ["Si", 0.1657, 0.1662, 0.5788], ["Si", 0.333, 0.5004, 0.5789], ["Si", 0.5003, 0.8339, 0.5794], ["Si", 0.4996, 0.3334, 0.5794], ["Si", 0.6666, 0.6667, 0.5793], ["Si", 0.8333, 0.9999, 0.5794], ["Si", 0.6659, 0.1663, 0.5798], ["Si", 0.832, 0.4994, 0.58], ["Si", 0.9995, 0.8341, 0.5795], ["Si", 0.999, 0.3338, 0.5803], ["C", 0.1667, 0.5, 0.5647], ["C", 0.3333, 0.8333, 0.5647], ["C", 0.1667, 1.0, 0.5647], ["C", 0.3333, 0.3333, 0.5647], ["C", 0.5, 0.6667, 0.5647], ["C", 0.5, 0.1667, 0.5647], ["C", 0.6667, 0.5, 0.5647], ["C", 0.8333, 0.8333, 0.5647], ["C", 0.6667, 1.0, 0.5647], ["C", 0.8333, 0.3333, 0.5647], ["C", 0.0, 0.6667, 0.5647], ["C", 0.0, 0.1667, 0.5647], ["Si", 0.1667, 0.5, 0.5206], ["Si", 0.3333, 0.8333, 0.5206], ["Si", 0.1667, 1.0, 0.5206], ["Si", 0.3333, 0.3333, 0.5206], ["Si", 0.5, 0.6667, 0.5206], ["Si", 0.5, 0.1667, 0.5206], ["Si", 0.6667, 0.5, 0.5206], ["Si", 0.8333, 0.8333, 0.5206], ["Si", 0.6667, 1.0, 0.5206], ["Si", 0.8333, 0.3333, 0.5206], ["Si", 0.0, 0.6667, 0.5206], ["Si", 0.0, 0.1667, 0.5206], ["C", 0.1667, 0.6667, 0.5059], ["C", 0.3333, 0.0, 0.5059], ["C", 0.1667, 0.1667, 0.5059], ["C", 0.3333, 0.5, 0.5059], ["C", 0.5, 0.8333, 0.5059], ["C", 0.5, 0.3333, 0.5059], ["C", 0.6667, 0.6667, 0.5059], ["C", 0.8333, 0.0, 0.5059], ["C", 0.6667, 0.1667, 0.5059], ["C", 0.8333, 0.5, 0.5059], ["C", 0.0, 0.8333, 0.5059], ["C", 0.0, 0.3333, 0.5059], ["Si", 0.1667, 0.6667, 0.462], ["Si", 0.3333, 0.0, 0.462], ["Si", 0.1667, 0.1667, 0.462], ["Si", 0.3333, 0.5, 0.462], ["Si", 0.5, 0.8333, 0.462], ["Si", 0.5, 0.3333, 0.462], ["Si", 0.6667, 0.6667, 0.462], ["Si", 0.8333, 0.0, 0.462], ["Si", 0.6667, 0.1667, 0.462], ["Si", 0.8333, 0.5, 0.462], ["Si", 0.0, 0.8333, 0.462], ["Si", 0.0, 0.3333, 0.462], ["C", 1.0, 0.5, 0.4475], ["C", 0.1667, 0.8333, 0.4475], ["C", 0.0, 0.0, 0.4475], ["C", 0.1667, 0.3333, 0.4475], ["C", 0.3333, 0.6667, 0.4475], ["C", 0.3333, 0.1667, 0.4475], ["C", 0.5, 0.5, 0.4475], ["C", 0.6667, 0.8333, 0.4475], ["C", 0.5, 1.0, 0.4475], ["C", 0.6667, 0.3333, 0.4475], ["C", 0.8333, 0.6667, 0.4475], ["C", 0.8333, 0.1667, 0.4475], ["Si", 1.0, 0.5, 0.4034], ["Si", 0.1667, 0.8333, 0.4034], ["Si", 0.0, 0.0, 0.4034], ["Si", 0.1667, 0.3333, 0.4034], ["Si", 0.3333, 0.6667, 0.4034], ["Si", 0.3333, 0.1667, 0.4034], ["Si", 0.5, 0.5, 0.4034], ["Si", 0.6667, 0.8333, 0.4034], ["Si", 0.5, 1.0, 0.4034], ["Si", 0.6667, 0.3333, 0.4034], ["Si", 0.8333, 0.6667, 0.4034], ["Si", 0.8333, 0.1667, 0.4034], ["C", 0.1667, 0.6667, 0.3887], ["C", 0.3333, 0.0, 0.3887], ["C", 0.1667, 0.1667, 0.3887], ["C", 0.3333, 0.5, 0.3887], ["C", 0.5, 0.8333, 0.3887], ["C", 0.5, 0.3333, 0.3887], ["C", 0.6667, 0.6667, 0.3887], ["C", 0.8333, 0.0, 0.3887], ["C", 0.6667, 0.1667, 0.3887], ["C", 0.8333, 0.5, 0.3887], ["C", 0.0, 0.8333, 0.3887], ["C", 0.0, 0.3333, 0.3887], ["H", 0.1667, 0.6667, 0.3638], ["H", 0.3333, 0.0, 0.3638], ["H", 0.1667, 0.1667, 0.3638], ["H", 0.3333, 0.5, 0.3638], ["H", 0.5, 0.8333, 0.3638], ["H", 0.5, 0.3333, 0.3638], ["H", 0.6667, 0.6667, 0.3638], ["H", 0.8333, 0.0, 0.3638], ["H", 0.6667, 0.1667, 0.3638], ["H", 0.8333, 0.5, 0.3638], ["H", 0.0, 0.8333, 0.3638], ["H", 0.0, 0.3333, 0.3638], ["Si", 0.0043, 0.5039, 0.0008], ["Si", 0.1712, 0.8376, 0.0001], ["Si", 0.002, 0.0004, 0.9999], ["Si", 0.1665, 0.3356, 0.0003], ["Si", 0.3346, 0.6701, 0.9997], ["Si", 0.3355, 0.171, 0.0003], ["Si", 0.5027, 0.5017, 0.9994], ["Si", 0.6709, 0.8359, 0.9989], ["Si", 0.5028, 0.0016, 0.9994], ["Si", 0.6713, 0.338, 0.9982], ["Si", 0.8345, 0.6673, 0.9982], ["Si", 0.8334, 0.1663, 0.0004], ["C", 0.1697, 0.6706, 0.015], ["C", 0.3373, 0.0045, 0.0147], ["C", 0.1669, 0.168, 0.0147], ["C", 0.3353, 0.5026, 0.014], ["C", 0.5038, 0.8348, 0.0142], ["C", 0.5033, 0.3359, 0.014], ["C", 0.669, 0.6688, 0.0136], ["C", 0.8358, 0.0008, 0.0144], ["C", 0.6679, 0.1694, 0.0141], ["C", 0.8358, 0.5035, 0.0142], ["C", 0.0008, 0.8331, 0.014], ["C", 1.0, 0.3337, 0.0149], ["Si", 0.1673, 0.6675, 0.0586], ["Si", 0.3343, 0.0009, 0.0585], ["Si", 0.1665, 0.1667, 0.0586], ["Si", 0.3339, 0.5007, 0.0583], ["Si", 0.5009, 0.8335, 0.0582], ["Si", 0.5008, 0.3336, 0.0582], ["Si", 0.6671, 0.6671, 0.0581], ["Si", 0.8336, 1.0, 0.0585], ["Si", 0.6666, 0.1674, 0.0581], ["Si", 0.8335, 0.5008, 0.0582], ["Si", 0.9998, 0.8328, 0.0582], ["Si", 0.9998, 0.3331, 0.0587], ["C", 0.1667, 0.5, 0.0731], ["C", 0.3333, 0.8333, 0.0731], ["C", 0.1667, 1.0, 0.0731], ["C", 0.3333, 0.3333, 0.0731], ["C", 0.5, 0.6667, 0.0731], ["C", 0.5, 0.1667, 0.0731], ["C", 0.6667, 0.5, 0.0731], ["C", 0.8333, 0.8333, 0.0731], ["C", 0.6667, 1.0, 0.0731], ["C", 0.8333, 0.3333, 0.0731], ["C", 0.0, 0.6667, 0.0731], ["C", 0.0, 0.1667, 0.0731], ["Si", 0.1667, 0.5, 0.1172], ["Si", 0.3333, 0.8333, 0.1172], ["Si", 0.1667, 1.0, 0.1172], ["Si", 0.3333, 0.3333, 0.1172], ["Si", 0.5, 0.6667, 0.1172], ["Si", 0.5, 0.1667, 0.1172], ["Si", 0.6667, 0.5, 0.1172], ["Si", 0.8333, 0.8333, 0.1172], ["Si", 0.6667, 1.0, 0.1172], ["Si", 0.8333, 0.3333, 0.1172], ["Si", 0.0, 0.6667, 0.1172], ["Si", 0.0, 0.1667, 0.1172], ["C", 0.1667, 0.6667, 0.1319], ["C", 0.3333, 0.0, 0.1319], ["C", 0.1667, 0.1667, 0.1319], ["C", 0.3333, 0.5, 0.1319], ["C", 0.5, 0.8333, 0.1319], ["C", 0.5, 0.3333, 0.1319], ["C", 0.6667, 0.6667, 0.1319], ["C", 0.8333, 0.0, 0.1319], ["C", 0.6667, 0.1667, 0.1319], ["C", 0.8333, 0.5, 0.1319], ["C", 0.0, 0.8333, 0.1319], ["C", 0.0, 0.3333, 0.1319], ["Si", 0.1667, 0.6667, 0.1758], ["Si", 0.3333, 0.0, 0.1758], ["Si", 0.1667, 0.1667, 0.1758], ["Si", 0.3333, 0.5, 0.1758], ["Si", 0.5, 0.8333, 0.1758], ["Si", 0.5, 0.3333, 0.1758], ["Si", 0.6667, 0.6667, 0.1758], ["Si", 0.8333, 0.0, 0.1758], ["Si", 0.6667, 0.1667, 0.1758], ["Si", 0.8333, 0.5, 0.1758], ["Si", 0.0, 0.8333, 0.1758], ["Si", 0.0, 0.3333, 0.1758], ["C", 1.0, 0.5, 0.1903], ["C", 0.1667, 0.8333, 0.1903], ["C", 0.0, 0.0, 0.1903], ["C", 0.1667, 0.3333, 0.1903], ["C", 0.3333, 0.6667, 0.1903], ["C", 0.3333, 0.1667, 0.1903], ["C", 0.5, 0.5, 0.1903], ["C", 0.6667, 0.8333, 0.1903], ["C", 0.5, 1.0, 0.1903], ["C", 0.6667, 0.3333, 0.1903], ["C", 0.8333, 0.6667, 0.1903], ["C", 0.8333, 0.1667, 0.1903], ["Si", 1.0, 0.5, 0.2344], ["Si", 0.1667, 0.8333, 0.2344], ["Si", 0.0, 0.0, 0.2344], ["Si", 0.1667, 0.3333, 0.2344], ["Si", 0.3333, 0.6667, 0.2344], ["Si", 0.3333, 0.1667, 0.2344], ["Si", 0.5, 0.5, 0.2344], ["Si", 0.6667, 0.8333, 0.2344], ["Si", 0.5, 1.0, 0.2344], ["Si", 0.6667, 0.3333, 0.2344], ["Si", 0.8333, 0.6667, 0.2344], ["Si", 0.8333, 0.1667, 0.2344], ["C", 0.1667, 0.6667, 0.2491], ["C", 0.3333, 0.0, 0.2491], ["C", 0.1667, 0.1667, 0.2491], ["C", 0.3333, 0.5, 0.2491], ["C", 0.5, 0.8333, 0.2491], ["C", 0.5, 0.3333, 0.2491], ["C", 0.6667, 0.6667, 0.2491], ["C", 0.8333, 0.0, 0.2491], ["C", 0.6667, 0.1667, 0.2491], ["C", 0.8333, 0.5, 0.2491], ["C", 0.0, 0.8333, 0.2491], ["C", 0.0, 0.3333, 0.2491], ["H", 0.1667, 0.6667, 0.274], ["H", 0.3333, 0.0, 0.274], ["H", 0.1667, 0.1667, 0.274], ["H", 0.3333, 0.5, 0.274], ["H", 0.5, 0.8333, 0.274], ["H", 0.5, 0.3333, 0.274], ["H", 0.6667, 0.6667, 0.274], ["H", 0.8333, 0.0, 0.274], ["H", 0.6667, 0.1667, 0.274], ["H", 0.8333, 0.5, 0.274], ["H", 0.0, 0.8333, 0.274], ["H", 0.0, 0.3333, 0.274], ["O", 0.1867, 0.5697, 0.8497], ["O", 0.3283, 0.6816, 0.9616], ["O", 0.4311, 0.6786, 0.7953], ["Ti", 0.9239, 0.8654, 0.7592], ["Ti", 0.3306, 0.5069, 0.698], ["Ti", 0.8404, 0.0011, 0.7005], ["N", 0.6572, 0.5381, 0.8396], ["N", 0.322, 0.1862, 0.7344], ["Ti", 0.7219, 0.22, 0.8691], ["Ti", 0.374, 0.7057, 0.8791], ["Zr", 0.3161, 0.4733, 0.7692], ["O", 0.1478, 0.2706, 0.7901], ["N", 0.1946, 0.8635, 0.9605], ["O", 0.002, 0.6979, 0.8568], ["N", 0.4894, 0.5097, 0.6772], ["O", 0.3516, 0.3004, 0.849], ["O", 0.0235, 0.8679, 0.9094], ["O", 0.3414, 0.6716, 0.6759], ["N", 0.5021, 0.8484, 0.906], ["Ti", 0.8517, 0.6799, 0.8286], ["Ti", 0.3757, 0.8318, 0.7086], ["N", 0.0056, 0.7721, 0.7412], ["N", 0.9514, 0.4997, 0.6821], ["Ti", 0.8284, 0.3833, 0.7947], ["Ti", 0.0139, 0.1667, 0.8922], ["Ti", 0.4368, 0.1556, 0.7075], ["O", 0.0145, 0.0729, 0.7382], ["N", 0.5052, 0.9821, 0.9597], ["O", 0.8341, 0.8403, 0.8458], ["O", 0.8239, 0.1588, 0.9622], ["N", 0.8327, 0.9889, 0.9057], ["N", 0.9929, 0.3362, 0.8949], ["Ti", 0.7165, 0.884, 0.8683], ["Ti", 0.1795, 0.0091, 0.9392], ["Ti", 0.7048, 0.4938, 0.9293], ["O", 0.1927, 0.3335, 0.6742], ["O", 0.7683, 0.7371, 0.7912], ["N", 0.1859, 0.3628, 0.7297], ["Ti", 0.7875, 0.3884, 0.7117], ["Ti", 0.2611, 0.6701, 0.8125], ["O", 0.3674, 0.8398, 0.8449], ["O", 0.6924, 0.8505, 0.9601], ["O", 0.3204, 0.1778, 0.9619], ["O", 0.1666, 0.8309, 0.6748], ["N", 0.5403, 0.1931, 0.8527], ["Zr", 0.6636, 0.6417, 0.7068], ["O", 0.918, 0.5923, 0.7987], ["O", 0.8662, 0.3791, 0.8414], ["O", 0.2067, 0.7218, 0.8991], ["Ti", 0.9955, 0.4946, 0.873], ["N", 0.8361, 0.4722, 0.9021], ["N", 0.1883, 0.6818, 0.7251], ["O", 0.0163, 0.1422, 0.8518], ["O", 0.4921, 0.0195, 0.7872], ["Zr", 0.1614, 0.1409, 0.8224], ["O", 0.317, 0.1606, 0.6749], ["Ti", 0.0697, 0.6219, 0.762], ["N", 0.9101, 0.4206, 0.7499], ["O", 0.009, 0.4987, 0.9634], ["N", 0.2021, 0.1892, 0.9058], ["Zr", 0.3296, 0.3818, 0.9322], ["Zr", 0.8722, 0.3438, 0.935], ["O", 0.503, 0.495, 0.9612], ["O", 0.2089, 0.0138, 0.8556], ["Ti", 0.3377, 0.8304, 0.9375], ["O", 0.1725, 0.3427, 0.9623], ["O", 0.6844, 0.8356, 0.6764], ["O", 0.8038, 0.1949, 0.7874], ["Ti", 0.6491, 0.9887, 0.9329], ["Zr", 0.2739, 0.997, 0.7703], ["O", 0.6454, 0.3351, 0.7927], ["O", 0.6154, 0.2021, 0.7313], ["O", 0.3395, 0.9701, 0.727], ["O", 0.5054, 0.3749, 0.9041], ["Ti", 0.353, 0.1782, 0.8825], ["N", 0.7016, 0.6822, 0.9035], ["N", 0.1504, 0.5165, 0.7843], ["O", 0.7239, 0.5064, 0.7244], ["O", 0.0787, 0.9706, 0.7905], ["O", 0.0058, 0.9885, 0.9613], ["O", 0.8384, 0.685, 0.6763], ["O", 0.8097, 0.112, 0.734], ["Ti", 0.5098, 0.0163, 0.831], ["O", 0.3131, 0.0068, 0.9077], ["O", 0.2107, 0.7911, 0.7896], ["N", 0.6799, 0.0408, 0.8501], ["O", 0.3535, 0.1629, 0.8008], ["Ti", 0.5846, 0.6502, 0.8119], ["O", 0.4706, 0.4611, 0.7955], ["Zr", 0.9933, 0.2657, 0.7577], ["Ti", 0.8326, 0.8315, 0.9298], ["Ti", 0.1393, 0.846, 0.8809], ["O", 0.6332, 0.3072, 0.6775], ["O", 0.4598, 0.5859, 0.7321], ["Ti", 0.17, 0.1821, 0.7093], ["O", 0.823, 0.6697, 0.9592], ["O", 0.3717, 0.5353, 0.8987], ["O", 0.5298, 0.8937, 0.7344], ["O", 0.8164, 0.1409, 0.6764], ["O", 0.7739, 0.8334, 0.7309], ["O", 0.4708, 0.986, 0.6766], ["N", 0.693, 0.3622, 0.9585], ["Ti", 0.5147, 0.3281, 0.8216], ["Ti", 0.0374, 0.6952, 0.7014], ["N", 0.0061, 0.0306, 0.6791], ["Ti", 0.6387, 0.0733, 0.7545], ["Ti", 0.5529, 0.5559, 0.8784], ["N", 0.5355, 0.703, 0.8532], ["O", 0.6903, 0.1609, 0.91]]}, "structure_after_r2scan": {"lattice_angstrom": [[9.228, 5.328, 0.0], [-9.228, 5.328, 0.0], [0.0, 0.0, 42.967]], "sites_fractional": [["Si", 0.9879, 0.4956, 0.6415], ["Si", 0.1646, 0.8321, 0.6368], ["Si", 0.999, 0.0035, 0.639], ["Si", 0.1664, 0.3308, 0.6362], ["Si", 0.3305, 0.6635, 0.6364], ["Si", 0.3277, 0.1652, 0.6361], ["Si", 0.4961, 0.4982, 0.6369], ["Si", 0.6682, 0.8322, 0.6379], ["Si", 0.4932, 0.9987, 0.6384], ["Si", 0.6577, 0.3286, 0.6389], ["Si", 0.8323, 0.6686, 0.6375], ["Si", 0.8274, 0.16, 0.6394], ["C", 0.1608, 0.6618, 0.6243], ["C", 0.3295, 0.9985, 0.6225], ["C", 0.1632, 0.1649, 0.6219], ["C", 0.3305, 0.4992, 0.6219], ["C", 0.4988, 0.8332, 0.6244], ["C", 0.4956, 0.3312, 0.6228], ["C", 0.6647, 0.6655, 0.6229], ["C", 0.8313, 0.9985, 0.6229], ["C", 0.6627, 0.1642, 0.6243], ["C", 0.8264, 0.4972, 0.6242], ["C", 0.9995, 0.8351, 0.6236], ["C", 0.9955, 0.3314, 0.6258], ["Si", 0.1647, 0.6648, 0.5797], ["Si", 0.3326, 0.9997, 0.5789], ["Si", 0.1657, 0.1658, 0.5787], ["Si", 0.3329, 0.4998, 0.5786], ["Si", 0.5004, 0.8338, 0.5796], ["Si", 0.4996, 0.3332, 0.5791], ["Si", 0.6665, 0.6664, 0.5792], ["Si", 0.8332, 0.9998, 0.5794], ["Si", 0.666, 0.166, 0.5799], ["Si", 0.832, 0.4991, 0.5799], ["Si", 0.0, 0.8342, 0.5794], ["Si", 0.9988, 0.3332, 0.5803], ["C", 0.1667, 0.5, 0.5647], ["C", 0.3333, 0.8333, 0.5647], ["C", 0.1667, 1.0, 0.5647], ["C", 0.3333, 0.3333, 0.5647], ["C", 0.5, 0.6667, 0.5647], ["C", 0.5, 0.1667, 0.5647], ["C", 0.6667, 0.5, 0.5647], ["C", 0.8333, 0.8333, 0.5647], ["C", 0.6667, 1.0, 0.5647], ["C", 0.8333, 0.3333, 0.5647], ["C", 0.0, 0.6667, 0.5647], ["C", 0.0, 0.1667, 0.5647], ["Si", 0.1667, 0.5, 0.5206], ["Si", 0.3333, 0.8333, 0.5206], ["Si", 0.1667, 1.0, 0.5206], ["Si", 0.3333, 0.3333, 0.5206], ["Si", 0.5, 0.6667, 0.5206], ["Si", 0.5, 0.1667, 0.5206], ["Si", 0.6667, 0.5, 0.5206], ["Si", 0.8333, 0.8333, 0.5206], ["Si", 0.6667, 1.0, 0.5206], ["Si", 0.8333, 0.3333, 0.5206], ["Si", 0.0, 0.6667, 0.5206], ["Si", 0.0, 0.1667, 0.5206], ["C", 0.1667, 0.6667, 0.5059], ["C", 0.3333, 0.0, 0.5059], ["C", 0.1667, 0.1667, 0.5059], ["C", 0.3333, 0.5, 0.5059], ["C", 0.5, 0.8333, 0.5059], ["C", 0.5, 0.3333, 0.5059], ["C", 0.6667, 0.6667, 0.5059], ["C", 0.8333, 0.0, 0.5059], ["C", 0.6667, 0.1667, 0.5059], ["C", 0.8333, 0.5, 0.5059], ["C", 0.0, 0.8333, 0.5059], ["C", 0.0, 0.3333, 0.5059], ["Si", 0.1667, 0.6667, 0.462], ["Si", 0.3333, 0.0, 0.462], ["Si", 0.1667, 0.1667, 0.462], ["Si", 0.3333, 0.5, 0.462], ["Si", 0.5, 0.8333, 0.462], ["Si", 0.5, 0.3333, 0.462], ["Si", 0.6667, 0.6667, 0.462], ["Si", 0.8333, 0.0, 0.462], ["Si", 0.6667, 0.1667, 0.462], ["Si", 0.8333, 0.5, 0.462], ["Si", 0.0, 0.8333, 0.462], ["Si", 0.0, 0.3333, 0.462], ["C", 1.0, 0.5, 0.4475], ["C", 0.1667, 0.8333, 0.4475], ["C", 0.0, 0.0, 0.4475], ["C", 0.1667, 0.3333, 0.4475], ["C", 0.3333, 0.6667, 0.4475], ["C", 0.3333, 0.1667, 0.4475], ["C", 0.5, 0.5, 0.4475], ["C", 0.6667, 0.8333, 0.4475], ["C", 0.5, 1.0, 0.4475], ["C", 0.6667, 0.3333, 0.4475], ["C", 0.8333, 0.6667, 0.4475], ["C", 0.8333, 0.1667, 0.4475], ["Si", 1.0, 0.5, 0.4034], ["Si", 0.1667, 0.8333, 0.4034], ["Si", 0.0, 0.0, 0.4034], ["Si", 0.1667, 0.3333, 0.4034], ["Si", 0.3333, 0.6667, 0.4034], ["Si", 0.3333, 0.1667, 0.4034], ["Si", 0.5, 0.5, 0.4034], ["Si", 0.6667, 0.8333, 0.4034], ["Si", 0.5, 1.0, 0.4034], ["Si", 0.6667, 0.3333, 0.4034], ["Si", 0.8333, 0.6667, 0.4034], ["Si", 0.8333, 0.1667, 0.4034], ["C", 0.1667, 0.6667, 0.3887], ["C", 0.3333, 0.0, 0.3887], ["C", 0.1667, 0.1667, 0.3887], ["C", 0.3333, 0.5, 0.3887], ["C", 0.5, 0.8333, 0.3887], ["C", 0.5, 0.3333, 0.3887], ["C", 0.6667, 0.6667, 0.3887], ["C", 0.8333, 0.0, 0.3887], ["C", 0.6667, 0.1667, 0.3887], ["C", 0.8333, 0.5, 0.3887], ["C", 0.0, 0.8333, 0.3887], ["C", 0.0, 0.3333, 0.3887], ["H", 0.1667, 0.6667, 0.3638], ["H", 0.3333, 0.0, 0.3638], ["H", 0.1667, 0.1667, 0.3638], ["H", 0.3333, 0.5, 0.3638], ["H", 0.5, 0.8333, 0.3638], ["H", 0.5, 0.3333, 0.3638], ["H", 0.6667, 0.6667, 0.3638], ["H", 0.8333, 0.0, 0.3638], ["H", 0.6667, 0.1667, 0.3638], ["H", 0.8333, 0.5, 0.3638], ["H", 0.0, 0.8333, 0.3638], ["H", 0.0, 0.3333, 0.3638], ["Si", 0.0052, 0.5024, 0.0011], ["Si", 0.172, 0.8361, 0.0004], ["Si", 0.0034, 0.9996, 0.0003], ["Si", 0.1677, 0.3346, 0.0003], ["Si", 0.3349, 0.6687, 0.9999], ["Si", 0.3364, 0.1702, 0.0007], ["Si", 0.5036, 0.5008, 0.9998], ["Si", 0.6721, 0.8348, 0.9991], ["Si", 0.5037, 0.9999, 0.9995], ["Si", 0.6728, 0.3367, 0.9986], ["Si", 0.8355, 0.6663, 0.9988], ["Si", 0.8344, 0.1647, 0.0008], ["C", 0.1703, 0.6692, 0.0152], ["C", 0.3384, 0.0037, 0.0146], ["C", 0.168, 0.1675, 0.0147], ["C", 0.3361, 0.5017, 0.014], ["C", 0.5045, 0.8333, 0.0141], ["C", 0.5043, 0.335, 0.0141], ["C", 0.6697, 0.6678, 0.0137], ["C", 0.8369, 0.9997, 0.0145], ["C", 0.6688, 0.1679, 0.0141], ["C", 0.8372, 0.5027, 0.0144], ["C", 0.0019, 0.8324, 0.0141], ["C", 0.0012, 0.3326, 0.0149], ["Si", 0.1672, 0.6672, 0.0587], ["Si", 0.3346, 0.0008, 0.0585], ["Si", 0.1664, 0.1666, 0.0586], ["Si", 0.3339, 0.5005, 0.0583], ["Si", 0.5009, 0.8331, 0.0583], ["Si", 0.501, 0.3333, 0.0583], ["Si", 0.667, 0.6669, 0.0582], ["Si", 0.8339, 0.9998, 0.0586], ["Si", 0.6665, 0.167, 0.0582], ["Si", 0.8337, 0.5006, 0.0583], ["Si", 1.0, 0.8325, 0.0583], ["Si", 1.0, 0.3328, 0.0587], ["C", 0.1667, 0.5, 0.0731], ["C", 0.3333, 0.8333, 0.0731], ["C", 0.1667, 1.0, 0.0731], ["C", 0.3333, 0.3333, 0.0731], ["C", 0.5, 0.6667, 0.0731], ["C", 0.5, 0.1667, 0.0731], ["C", 0.6667, 0.5, 0.0731], ["C", 0.8333, 0.8333, 0.0731], ["C", 0.6667, 1.0, 0.0731], ["C", 0.8333, 0.3333, 0.0731], ["C", 0.0, 0.6667, 0.0731], ["C", 0.0, 0.1667, 0.0731], ["Si", 0.1667, 0.5, 0.1172], ["Si", 0.3333, 0.8333, 0.1172], ["Si", 0.1667, 1.0, 0.1172], ["Si", 0.3333, 0.3333, 0.1172], ["Si", 0.5, 0.6667, 0.1172], ["Si", 0.5, 0.1667, 0.1172], ["Si", 0.6667, 0.5, 0.1172], ["Si", 0.8333, 0.8333, 0.1172], ["Si", 0.6667, 1.0, 0.1172], ["Si", 0.8333, 0.3333, 0.1172], ["Si", 0.0, 0.6667, 0.1172], ["Si", 0.0, 0.1667, 0.1172], ["C", 0.1667, 0.6667, 0.1319], ["C", 0.3333, 0.0, 0.1319], ["C", 0.1667, 0.1667, 0.1319], ["C", 0.3333, 0.5, 0.1319], ["C", 0.5, 0.8333, 0.1319], ["C", 0.5, 0.3333, 0.1319], ["C", 0.6667, 0.6667, 0.1319], ["C", 0.8333, 0.0, 0.1319], ["C", 0.6667, 0.1667, 0.1319], ["C", 0.8333, 0.5, 0.1319], ["C", 0.0, 0.8333, 0.1319], ["C", 0.0, 0.3333, 0.1319], ["Si", 0.1667, 0.6667, 0.1758], ["Si", 0.3333, 0.0, 0.1758], ["Si", 0.1667, 0.1667, 0.1758], ["Si", 0.3333, 0.5, 0.1758], ["Si", 0.5, 0.8333, 0.1758], ["Si", 0.5, 0.3333, 0.1758], ["Si", 0.6667, 0.6667, 0.1758], ["Si", 0.8333, 0.0, 0.1758], ["Si", 0.6667, 0.1667, 0.1758], ["Si", 0.8333, 0.5, 0.1758], ["Si", 0.0, 0.8333, 0.1758], ["Si", 0.0, 0.3333, 0.1758], ["C", 1.0, 0.5, 0.1903], ["C", 0.1667, 0.8333, 0.1903], ["C", 0.0, 0.0, 0.1903], ["C", 0.1667, 0.3333, 0.1903], ["C", 0.3333, 0.6667, 0.1903], ["C", 0.3333, 0.1667, 0.1903], ["C", 0.5, 0.5, 0.1903], ["C", 0.6667, 0.8333, 0.1903], ["C", 0.5, 1.0, 0.1903], ["C", 0.6667, 0.3333, 0.1903], ["C", 0.8333, 0.6667, 0.1903], ["C", 0.8333, 0.1667, 0.1903], ["Si", 1.0, 0.5, 0.2344], ["Si", 0.1667, 0.8333, 0.2344], ["Si", 0.0, 0.0, 0.2344], ["Si", 0.1667, 0.3333, 0.2344], ["Si", 0.3333, 0.6667, 0.2344], ["Si", 0.3333, 0.1667, 0.2344], ["Si", 0.5, 0.5, 0.2344], ["Si", 0.6667, 0.8333, 0.2344], ["Si", 0.5, 1.0, 0.2344], ["Si", 0.6667, 0.3333, 0.2344], ["Si", 0.8333, 0.6667, 0.2344], ["Si", 0.8333, 0.1667, 0.2344], ["C", 0.1667, 0.6667, 0.2491], ["C", 0.3333, 0.0, 0.2491], ["C", 0.1667, 0.1667, 0.2491], ["C", 0.3333, 0.5, 0.2491], ["C", 0.5, 0.8333, 0.2491], ["C", 0.5, 0.3333, 0.2491], ["C", 0.6667, 0.6667, 0.2491], ["C", 0.8333, 0.0, 0.2491], ["C", 0.6667, 0.1667, 0.2491], ["C", 0.8333, 0.5, 0.2491], ["C", 0.0, 0.8333, 0.2491], ["C", 0.0, 0.3333, 0.2491], ["H", 0.1667, 0.6667, 0.274], ["H", 0.3333, 0.0, 0.274], ["H", 0.1667, 0.1667, 0.274], ["H", 0.3333, 0.5, 0.274], ["H", 0.5, 0.8333, 0.274], ["H", 0.5, 0.3333, 0.274], ["H", 0.6667, 0.6667, 0.274], ["H", 0.8333, 0.0, 0.274], ["H", 0.6667, 0.1667, 0.274], ["H", 0.8333, 0.5, 0.274], ["H", 0.0, 0.8333, 0.274], ["H", 0.0, 0.3333, 0.274], ["O", 0.1902, 0.5694, 0.8491], ["O", 0.3276, 0.6799, 0.9617], ["O", 0.4387, 0.6655, 0.7962], ["Ti", 0.917, 0.8575, 0.7604], ["Ti", 0.3337, 0.498, 0.6984], ["Ti", 0.8398, 0.9984, 0.7013], ["N", 0.6619, 0.5254, 0.8401], ["N", 0.3079, 0.1553, 0.7323], ["Ti", 0.7279, 0.211, 0.8688], ["Ti", 0.3803, 0.6998, 0.8791], ["Zr", 0.3227, 0.4624, 0.7696], ["O", 0.1673, 0.268, 0.7898], ["N", 0.1965, 0.8601, 0.9607], ["O", 0.0042, 0.6919, 0.8577], ["N", 0.4916, 0.5054, 0.6767], ["O", 0.3586, 0.2868, 0.8481], ["O", 0.0247, 0.8649, 0.9101], ["O", 0.3341, 0.6581, 0.6754], ["N", 0.5054, 0.8427, 0.9065], ["Ti", 0.8563, 0.667, 0.8293], ["Ti", 0.3502, 0.8117, 0.7051], ["N", 0.0209, 0.7848, 0.7427], ["N", 0.9533, 0.498, 0.6819], ["Ti", 0.8445, 0.3787, 0.7955], ["Ti", 0.0181, 0.1631, 0.8924], ["Ti", 0.4433, 0.1451, 0.7054], ["O", 0.0082, 0.0719, 0.7371], ["N", 0.5071, 0.9805, 0.9595], ["O", 0.8364, 0.8286, 0.8452], ["O", 0.825, 0.1551, 0.9625], ["N", 0.8385, 0.9838, 0.9057], ["N", 0.998, 0.3331, 0.8955], ["Ti", 0.7237, 0.8733, 0.8685], ["Ti", 0.1812, 0.0065, 0.9399], ["Ti", 0.7108, 0.492, 0.9302], ["O", 0.1924, 0.332, 0.6738], ["O", 0.7701, 0.7226, 0.791], ["N", 0.196, 0.3552, 0.7295], ["Ti", 0.789, 0.3817, 0.7123], ["Ti", 0.2716, 0.6693, 0.8118], ["O", 0.3836, 0.8345, 0.8437], ["O", 0.6941, 0.8486, 0.9602], ["O", 0.3219, 0.1753, 0.9621], ["O", 0.1665, 0.8229, 0.6757], ["N", 0.5472, 0.1803, 0.8517], ["Zr", 0.6642, 0.6384, 0.7061], ["O", 0.929, 0.5881, 0.7987], ["O", 0.8653, 0.3829, 0.8443], ["O", 0.214, 0.7201, 0.899], ["Ti", 0.0024, 0.4936, 0.8739], ["N", 0.8478, 0.4786, 0.9044], ["N", 0.1779, 0.6748, 0.724], ["O", 0.0234, 0.1375, 0.8522], ["O", 0.5502, 0.9999, 0.7863], ["Zr", 0.1683, 0.1371, 0.8227], ["O", 0.3195, 0.161, 0.6743], ["Ti", 0.0757, 0.6157, 0.7627], ["N", 0.9137, 0.4119, 0.7496], ["O", 0.0113, 0.4965, 0.9636], ["N", 0.2075, 0.1851, 0.9059], ["Zr", 0.3341, 0.3806, 0.9327], ["Zr", 0.8759, 0.3401, 0.9358], ["O", 0.5051, 0.4939, 0.9614], ["O", 0.2093, 0.0057, 0.8566], ["Ti", 0.338, 0.8273, 0.9376], ["O", 0.1748, 0.3403, 0.9621], ["O", 0.6892, 0.8316, 0.6762], ["O", 0.8864, 0.2348, 0.7967], ["Ti", 0.6503, 0.9857, 0.9333], ["Zr", 0.246, 0.9825, 0.7665], ["O", 0.6534, 0.3097, 0.7935], ["O", 0.6175, 0.2022, 0.7289], ["O", 0.3805, 0.9712, 0.7321], ["O", 0.5084, 0.3693, 0.9045], ["Ti", 0.3549, 0.1724, 0.8834], ["N", 0.7054, 0.6805, 0.9037], ["N", 0.1621, 0.5177, 0.7828], ["O", 0.7525, 0.5217, 0.7235], ["O", 0.0663, 0.9673, 0.791], ["O", 0.0092, 0.9875, 0.9615], ["O", 0.8436, 0.6861, 0.6756], ["O", 0.789, 0.0921, 0.7381], ["Ti", 0.5272, 0.008, 0.8292], ["O", 0.3143, 0.0011, 0.9085], ["O", 0.2228, 0.7905, 0.7886], ["N", 0.6915, 0.0343, 0.8504], ["O", 0.3549, 0.1335, 0.7999], ["Ti", 0.5893, 0.6352, 0.812], ["O", 0.4794, 0.4475, 0.7952], ["Zr", 0.9942, 0.2554, 0.7578], ["Ti", 0.8348, 0.8293, 0.9305], ["Ti", 0.1409, 0.8427, 0.882], ["O", 0.6353, 0.31, 0.677], ["O", 0.4677, 0.5696, 0.7323], ["Ti", 0.1695, 0.1754, 0.7077], ["O", 0.8258, 0.6679, 0.9598], ["O", 0.3753, 0.53, 0.8984], ["O", 0.5141, 0.8444, 0.7255], ["O", 0.8149, 0.1372, 0.6773], ["O", 0.7762, 0.827, 0.7306], ["O", 0.4642, 0.9916, 0.6765], ["N", 0.6966, 0.3584, 0.9587], ["Ti", 0.5199, 0.3072, 0.82], ["Ti", 0.0208, 0.687, 0.701], ["N", 0.0038, 0.0265, 0.6791], ["Ti", 0.5938, 0.0219, 0.7456], ["Ti", 0.5603, 0.5493, 0.8784], ["N", 0.5424, 0.6944, 0.8536], ["O", 0.6968, 0.1574, 0.91]]}, "definitions": "The barrier for holes is the channel's valence edge less the insulator's, and that for electrons is the insulator's conduction edge less the channel's. By our own rule, the glass's valence edge passes over one filled level for every 20 anions, which in oxides usually puts it 0.2 to 0.7 eV under the highest, and with nitrogen can put it further. Its conduction edge passes over up to as many empty levels that are spread over fewer than ten atoms.", "run_times": ["r²SCAN and HSE06 on the channel's crystal (8 atoms): 8 s on 16 vCPUs (Intel Xeon).", "melt, quench and vibrations of the glass with PET-MAD, 6 runs (107 atoms): 1,417 to 2,162 s each on 4 vCPUs (AMD EPYC).", "r²SCAN relaxation of the glass in the DFT code, 6 runs (107 atoms): 285 to 845 s each on 16 vCPUs (Intel Xeon).", "levels of the glass in the DFT code, once with HSE06 and twice with dielectric-dependent PBE0, 6 runs (107 atoms): 449 to 634 s each on 16 vCPUs (Intel Xeon).", "melt and quench of the insulator on the channel with PET-MAD, 10 runs (277 atoms): 744 to 2,026 s each on 16 vCPUs (AMD EPYC).", "r²SCAN relaxation of the stack in the DFT code, 10 runs (373 atoms): 238 to 702 s each on 16 vCPUs (Intel Xeon)."]}